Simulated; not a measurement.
{"title": "Selective deposition: binding and first reactions of Ru(PhEt)(Et-chd) [(1-ethyl-1,4-cyclohexadiene)(ethylbenzene)ruthenium] on amorphous InGaZnO₄ with 6.9 OH per nm²", "notation": "A star marks what is bound to the surface. ·H marks a molecule or ligand that has taken up a hydrogen. PhEt is ethylbenzene and Et-chd is 1-ethyl-1,4-cyclohexadiene.", "series": [{"series": "Selective deposition: Ru(PhEt)(Et-chd) [(1-ethyl-1,4-cyclohexadiene)(ethylbenzene)ruthenium] on each surface", "what_changes": "the surface"}, {"series": "Selective deposition: each precursor on amorphous InGaZnO₄ with 6.9 OH per nm²", "what_changes": "the precursor"}], "method": {"slab": "The slab was cut from a glass that the learned potential PET-MAD-S 1.6 quenched from the melt, and that r²SCAN+rVV10 relaxed to zero stress. Its lower part is held, and carries three split water molecules. That potential placed the water, and annealed the slab, and r²SCAN+rVV10 then chose among several forms. For this record DFT relaxed all but the 49 held atoms of the slab's 105 (Ga₁₂In₁₂Zn₁₂H₁₄O₅₅), in a periodic cell of 10.83 by 10.76 Å at 88° (1.16 nm²) that is 35 Å high.", "dft": "Plane-wave PAW DFT, with a cutoff of 540 eV (around which the plane waves fade out), the Γ point alone, Gaussian smearing of 0.01 eV and a dipole correction. Each gas is one molecule in a box, at the same cutoff. Structures were converged on r²SCAN+rVV10's own forces, to 0.03 eV/Å unless a doubt says otherwise, by our optimiser, in which a learned potential only chooses the next point. Each energy is then a single point with a search for lower electronic states, magnetic ones included. The values in HSE06-D3(BJ), optB88-vdW and rev-vdW-DF2 are such single points on r²SCAN+rVV10's structures, and not those methods' own minima or saddles. ωB97M-V was run only where r²SCAN+rVV10 gives the slab a gap of over 1.2 eV in all the states concerned.", "search_for_poses": "Poses of the whole molecule were proposed by the learned potential PET-MAD-S 1.6.0 and another learned potential, from 240 starts and by brief heating. DFT relaxed 7 of the lowest. The bound state is the lowest that stayed whole, of those and of the reactions' own starts, and a lower one may exist.", "search_for_reactions": "The sorts of reaction were chosen by rule, from the molecule's groups and the face's sites. Each was searched with the potential PET-MAD (PET-MAD-S 1.6, learned from r²SCAN without spin), with D3(BJ) added, from many docked starts at a few sites of each kind and from the lowest poses, by climbing from half-made bonds and by driving them. A second search with a learned potential proposed further paths. DFT followed the likeliest paths of the likeliest sorts, going by their tops and by how firmly their products are held. A product is its own path's, and a lower one may lie at another site. A saddle has a negative curvature in DFT, and was followed down on both sides. No barrier was searched for between the gas, the bound state and a path's own start. A lower path, or another reaction altogether, may exist.", "warnings": "The optimiser's points go through the program's interface for dynamics, which can warn of a trajectory's energy whenever the search jumps to an unrelated structure. A real change of electronic state at a given structure shows against its single point, and is then listed as a doubt.", "states": "All of these are r²SCAN+rVV10's, unless a key names another method. An atom's number is its place in the cell, and a bonded neighbour is any atom within about 1.3 times the sum of the covalent radii, which at a saddle can be a mere contact. Energies count from the surface before the step, with any arriving gas far away. An imaginary wavenumber is from DFT's curvature along a direction that the optimiser's model gave, so its size is a lower limit. A slab's gap and edges are those of the whole thin slab at its k-points, surface states and underside included, so they aren't the material's own. Where a molecule has no bound empty level, its LUMO is a state of its box. The dipole is the whole cell's, and is positive where its positive end is on top. Lists of vibrations hold the other atoms still, and so can give a smaller imaginary one. Positions are those of the molecule and the atoms that hold it, with the vacuum along +z."}, "known_errors": ["This method's transition states missed our check against measurements: r²SCAN+rVV10 put 18 of 19, mostly of small molecules on silicon and metals, lower against the gas than experiments do, and was off by 0.38 eV on average (76% of their mean size, or 3.7 decades in a rate at 250 °C), and rev-vdW-DF2 by 0.30 eV (59%). A second check judged r²SCAN+rVV10's mean errors by pass marks that we fixed beforehand. Its measurements are mostly of small molecules, and its desorptions mostly of weakly bound ones, near 200 K. The 55 free-energy barriers to desorption from metals were 22% off, mostly too high, which passes, but is no better than guessing one value for all (rev-vdW-DF2 was 30% off, mostly too low, and misses). Without Au and Ag r²SCAN+rVV10's error is 32%, which would miss. The 31 on bare oxides and graphite were 18% off, which passes (rev-vdW-DF2 was 29% off, and misses). The 20 prefactors of desorption were 1.5 decades off, mostly too high, which only just passes, but is no better than guessing one value for all. The 16 free-energy barriers to a first reaction on metals were 26% off, mostly too low, which misses (rev-vdW-DF2 was 26% off, mostly too low, and misses). The 14 free-energy barriers to a layer's decomposition on metals were 51% off, mostly too high, which misses, and is no better than guessing one value for all (rev-vdW-DF2 was 50% off, and misses). The worst was four times too high, in a perfect layer that left its fragments no free site, and 3 more layers gave no value. The 10 chances that a precursor reacts at a collision were 4.2 decades off, too high in 8, which misses, and is no better than guessing one value for all (rev-vdW-DF2 was 4.0 decades off, too high in 8, and misses). About half of those references are our estimates from the dose that saturates a face, whereas the calculation is for its best site. The 12 chances that H₂ or CH₄ reacts at a collision with a metal were 1.6 decades off, too high in 12, which passes (rev-vdW-DF2 was 1.0 decades off, too high in 10, and passes). The 43 full layers' densities were 27% off, which misses. On metals the outcome was right for 42 of 43 molecules that react on heating, and 18 of 27 that leave whole, which misses. Another 5 of its slowest cases hadn't ended. No rate was checked for a precursor of Mo, Ru or Hf, on a native oxide, or for any precursor on a layer.", "In r²SCAN+rVV10, 39 bound states moved by 0.02 eV on average (1% of the binding), and by 0.2 eV at most. The tops of 34 fastest reactions moved by 0.11 eV (11% of the barrier): four were lower by 0.1 to 0.5 eV, and three were higher, the worst by 0.8 and 1.2 eV. Once a slower reaction's top fell by 0.5 eV, which made it the fastest. Both searches share their potentials and their rules for sites, so they can miss the same path.", "Outside the rates, energies are electronic ones, extrapolated to no smearing, with no zero-point, thermal or entropy terms and no spin–orbit coupling. They hold for this slab and coverage, and the slab's size wasn't varied for this case.", "The face is one ideal slab, without steps, defects or impurities other than any that its description names, and it carries one such molecule in each cell.", "These are calculated steps on ideal slabs, and no forecast of whether or where a film grows, even where the methods agree. A rule that we built on such steps called 22 of 50 published cases of selective deposition rightly (44%), where always saying “no selectivity” gets 25.", "The InGaZnO₄ slab isn't in its lowest form. The values here count from the slab as it was prepared, unless they say otherwise."], "doubts": ["This is one patch of 1.2 nm² of one glass, whose sites differ from each other and from other patches'.", "Some of these results are doubtful; see the notes after them."], "binding": {"value": {"quantity": "adsorption energy, which is negative where it binds. With its sign turned it's the barrier to desorption, if none lies in the way of adsorption", "eV": {"r²SCAN+rVV10": -1.26, "HSE06-D3(BJ)": -1.35, "optB88-vdW": -1.39, "rev-vdW-DF2": -1.03}, "agreement": "The slab's 4 methods with dispersion agree on the sign, and span 0.36 eV, or 29% of r²SCAN+rVV10's value."}, "relaxed_poses_above_the_lowest_in_r²SCAN+rVV10_eV": "0.00, 0.01, 0.09, 0.13, 0.88, 0.95, 1.03. These are the relaxations' own energies, before any search for a lower magnetic state.", "shortest_distances_Å": {"its Ru to the face's H": 2.64}, "its_most_stretched_bond": "Ru–C, by 4%", "states": {"the surface alone": {"bonded_neighbours_Å": {"In63": "O68 2.05, O100 2.10, O82 2.11, O76 2.21, O72 2.23", "H105": "O76 0.96"}, "bader_charges_e": {"In63": 1.98, "H105": 0.6}, "gap_eV": {"r²SCAN+rVV10": 1.91, "HSE06-D3(BJ)": 3.06}, "band_edges_from_the_vacuum_eV": {"r²SCAN+rVV10": {"highest_filled": -5.87, "lowest_empty": -3.96}, "HSE06-D3(BJ)": {"highest_filled": -6.7, "lowest_empty": -3.64}}, "dipole_e_Å": -0.32}, "the free molecule": {"bonded_neighbours_Å": {"Ru106": "10 C at 2.15 to 2.27", "H138": "C128 1.09"}, "bader_charges_e": {"Ru106": 0.64, "H138": 0.0}, "homo_lumo_gap_eV": {"r²SCAN+rVV10": 3.07, "HSE06-D3(BJ)": 3.81}}, "the bound molecule": {"bonded_neighbours_Å": {"In63": "O68 2.05, O82 2.10, O100 2.12, O76 2.18, O72 2.24", "H105": "O76 0.98", "Ru106": "10 C at 2.15 to 2.28", "H138": "C128 1.09"}, "bader_charges_e": {"In63": 1.97, "H105": 0.59, "Ru106": 0.61, "H138": -0.01, "sum over the atoms from the gas": 0.05}, "gap_eV": {"r²SCAN+rVV10": 0.76, "HSE06-D3(BJ)": 1.49}, "dipole_e_Å": -0.08}}, "vibrations": {"method": "r²SCAN+rVV10, harmonic, with imaginary wavenumbers written as negative", "moving_atoms": "C16H22Ru", "zero_point_energy_less_the_reactants_eV": 0.04, "wavenumbers_per_cm": [3181, 3171, 3156, 3155, 3151, 3147, 3137, 3105, 3097, 3091, 3088, 3087, 3067, 3052, 3047, 3034, 3016, 3014, 3008, 2994, 2902, 2891, 1544, 1501, 1497, 1492, 1490, 1488, 1480, 1476, 1474, 1469, 1462, 1459, 1451, 1437, 1393, 1390, 1387, 1368, 1342, 1334, 1333, 1324, 1305, 1272, 1263, 1252, 1220, 1217, 1179, 1159, 1158, 1151, 1127, 1095, 1084, 1073, 1072, 1046, 1034, 1011, 1008, 999, 978, 974, 966, 957, 950, 948, 934, 913, 905, 883, 872, 824, 816, 800, 790, 788, 763, 700, 678, 628, 616, 587, 570, 528, 481, 465, 425, 415, 401, 379, 372, 350, 330, 317, 285, 267, 259, 237, 231, 208, 183, 147, 124, 114, 92, 82, 79, 52, 48, 44, 40, 26, 22]}, "positions_Å": "In63 1.58 2.60 16.10; O68 1.63 1.35 14.47; O72 0.96 4.05 14.51; O76 3.63 3.30 16.27; O82 0.66 4.15 17.17; O100 1.50 0.70 17.04; H105 4.05 3.13 17.14; Ru106 4.72 2.52 19.62; C107 9.34 2.20 19.07; C108 8.03 2.90 19.42; C109 6.84 1.98 19.30; C110 6.20 1.79 18.04; C111 5.02 1.02 17.95; C112 4.50 0.39 19.12; C113 5.23 0.44 20.34; C114 6.38 1.23 20.43; H115 9.51 1.33 19.71; H116 9.35 1.87 18.03; H117 10.18 2.89 19.20; H118 7.87 3.76 18.76; H119 8.07 3.29 20.44; H120 6.57 2.30 17.16; H121 4.51 0.91 17.01; H122 3.56 -0.16 19.05; H123 4.85 -0.08 21.21; H124 6.91 1.33 21.37; C125 0.96 2.51 22.18; C126 2.19 1.93 21.47; C127 3.02 3.02 20.84; C128 2.77 3.44 19.50; C129 3.24 4.84 19.13; C130 4.70 4.70 19.52; C131 4.94 4.29 20.85; C132 3.74 4.02 21.73; H133 0.35 1.72 22.62; H134 1.25 3.19 22.98; H135 0.33 3.07 21.47; H136 1.87 1.23 20.69; H137 2.79 1.37 22.19; H138 2.01 2.92 18.94; H139 2.71 5.66 19.64; H140 3.16 5.02 18.05; H141 5.48 5.15 18.92; H142 5.92 4.42 21.30; H143 4.04 3.54 22.66; H144 3.15 4.92 21.99"}, "reactions": [{"sort": "loss of its Et-chd to the gas", "equation": "Ru(PhEt)(Et-chd) → Ru(PhEt)* + Et-chd", "reacting_bonds": {"where_the_path's_search_began": "at an OH bonded to one Ga", "bonds_to_form": ["Ru106–O66"], "bonds_to_break": ["Ru106–C127", "Ru106–C128", "Ru106–C130", "Ru106–C131"]}, "outcome": "Three saddles were found on the path. The product has a lower form, which a learned potential found and DFT relaxed, and the way to it wasn't calculated.", "doubts": ["Some of these results are doubtful; see the notes after them."], "values": [{"quantity": "barrier, from the bound molecule to the highest saddle", "eV": {"r²SCAN+rVV10": 1.62, "HSE06-D3(BJ)": 1.68, "optB88-vdW": 1.54, "rev-vdW-DF2": 1.57}, "agreement": "The slab's 4 methods with dispersion span 0.14 eV, or 9% of r²SCAN+rVV10's value."}, {"quantity": "energy of the highest saddle, from the reactants apart", "eV": {"r²SCAN+rVV10": 0.36, "HSE06-D3(BJ)": 0.33, "optB88-vdW": 0.14, "rev-vdW-DF2": 0.54}, "agreement": "The slab's 4 methods with dispersion agree on the sign, and span 0.40 eV, or 111% of r²SCAN+rVV10's value."}, {"quantity": "reaction energy with all the products on the surface, from the reactants apart", "eV": {"r²SCAN+rVV10": -0.34, "HSE06-D3(BJ)": -0.43, "optB88-vdW": -0.84, "rev-vdW-DF2": -0.28}, "agreement": "The slab's 4 methods with dispersion agree on the sign, and span 0.56 eV, or 165% of r²SCAN+rVV10's value."}, {"quantity": "reaction energy with the by-product in the gas, from the reactants apart", "eV": {"r²SCAN+rVV10": 0.5, "HSE06-D3(BJ)": 0.47, "optB88-vdW": 0.16, "rev-vdW-DF2": 0.45}, "agreement": "The slab's 4 methods with dispersion agree on the sign, and span 0.34 eV, or 68% of r²SCAN+rVV10's value."}, {"quantity": "the same, with the product in its settled form", "eV": {"r²SCAN+rVV10": 0.14, "HSE06-D3(BJ)": 0.16, "optB88-vdW": -0.1, "rev-vdW-DF2": 0.26}, "agreement": "The slab's 4 methods with dispersion disagree on the sign, and span 0.36 eV, or 257% of r²SCAN+rVV10's value."}, {"quantity": "desorption energy of the by-product, which includes the surface's relaxation afterwards, with no barrier searched for", "eV": {"r²SCAN+rVV10": 0.83, "HSE06-D3(BJ)": 0.91, "optB88-vdW": 1.0, "rev-vdW-DF2": 0.73}, "agreement": "The slab's 4 methods with dispersion agree on the sign, and span 0.27 eV, or 33% of r²SCAN+rVV10's value."}], "notes": ["Where two minima follow each other on the path, the saddle between them wasn't located. They can differ in conformation or in bonding."], "states": [{"state": "the path's start", "is": "a minimum", "energy_eV": -0.97, "lengths_Å": {"Ru106–O66": 4.35, "Ru106–C127": 2.16, "Ru106–C128": 2.16, "Ru106–C130": 2.15, "Ru106–C131": 2.15}, "bonded_neighbours_Å": {"O66": "H102 0.97, Ga81 1.79", "Ru106": "10 C at 2.15 to 2.30", "C127": "C128 1.42, C126 1.51, C132 1.52, Ru106 2.16", "C128": "H138 1.09, C127 1.42, C129 1.51, Ru106 2.16", "C130": "H141 1.08, C131 1.42, C129 1.51, Ru106 2.15", "C131": "H142 1.09, C130 1.42, C132 1.51, Ru106 2.15"}, "bader_charges_e": {"O66": -1.24, "Ru106": 0.63, "C127": -0.1, "C128": -0.14, "C130": -0.12, "C131": -0.12, "sum over the atoms from the gas": 0.02}, "gap_eV": {"r²SCAN+rVV10": 0.61, "HSE06-D3(BJ)": 1.31}, "dipole_e_Å": 0.0}, {"state": "saddle 1", "is": "a saddle", "energy_eV": 0.36, "lengths_Å": {"Ru106–O66": 2.88, "Ru106–C127": 2.12, "Ru106–C128": 2.1, "Ru106–C130": 3.29, "Ru106–C131": 3.31}, "angles_deg": {"C127–Ru106–O66": 114, "C128–Ru106–O66": 89, "C130–Ru106–O66": 56, "C131–Ru106–O66": 72}, "imaginary_wavenumber_per_cm": 41, "bonded_neighbours_Å": {"O66": "H102 0.96, Ga81 1.81", "Ru106": "8 C at 2.09 to 2.36", "C127": "C128 1.44, C126 1.52, C132 1.52, Ru106 2.12", "C128": "H138 1.09, C127 1.44, C129 1.51, Ru106 2.10", "C130": "H141 1.08, C131 1.33, C129 1.50", "C131": "H142 1.09, C130 1.33, C132 1.49"}, "bader_charges_e": {"O66": -1.22, "Ru106": 0.67, "C127": -0.11, "C128": -0.16, "C130": -0.03, "C131": -0.05}, "gap_eV": {"r²SCAN+rVV10": 0.13, "HSE06-D3(BJ)": 0.55}, "dipole_e_Å": -0.05}, {"state": "intermediate 1", "is": "a minimum", "energy_eV": -0.37, "lengths_Å": {"Ru106–O66": 2.21, "Ru106–C127": 2.15, "Ru106–C128": 2.16, "Ru106–C130": 4.29, "Ru106–C131": 4.25}}, {"state": "intermediate 2", "is": "a minimum", "energy_eV": -0.39, "lengths_Å": {"Ru106–O66": 2.21, "Ru106–C127": 2.15, "Ru106–C128": 2.16, "Ru106–C130": 4.31, "Ru106–C131": 4.26}}, {"state": "saddle 2", "is": "a saddle", "energy_eV": -0.18, "lengths_Å": {"Ru106–O66": 2.12, "Ru106–C127": 2.24, "Ru106–C128": 2.23, "Ru106–C130": 4.28, "Ru106–C131": 4.24}, "angles_deg": {"C127–Ru106–O66": 87, "C128–Ru106–O66": 84, "C130–Ru106–O66": 59, "C131–Ru106–O66": 60}, "imaginary_wavenumber_per_cm": 58, "bonded_neighbours_Å": {"O66": "H102 0.96, Ru106 2.12", "Ru106": "O66 2.12, 8 C at 2.21 to 2.30, Ga81 2.51", "C127": "C128 1.41, C126 1.52, C132 1.52, Ru106 2.24", "C128": "H138 1.09, C127 1.41, C129 1.51, Ru106 2.23", "C130": "H141 1.09, C131 1.33, C129 1.50", "C131": "H142 1.09, C130 1.33, C132 1.50"}, "bader_charges_e": {"O66": -1.14, "Ru106": 0.67, "C127": -0.1, "C128": -0.12, "C130": -0.05, "C131": -0.04}, "gap_eV": {"r²SCAN+rVV10": 1.04, "HSE06-D3(BJ)": 1.77}, "dipole_e_Å": 0.21, "other_bonds_since_the_reactants": "Ga81–Ru106 formed, and O66–Ga81 parted"}, {"state": "intermediate 3", "is": "a minimum", "energy_eV": -0.3, "lengths_Å": {"Ru106–O66": 2.1, "Ru106–C127": 2.26, "Ru106–C128": 2.25, "Ru106–C130": 4.19, "Ru106–C131": 4.16}, "other_bonds_since_the_reactants": "Ga81–Ru106 formed, and O66–Ga81 parted"}, {"state": "intermediate 4", "is": "a minimum", "energy_eV": -0.28, "lengths_Å": {"Ru106–O66": 2.06, "Ru106–C127": 2.27, "Ru106–C128": 2.24, "Ru106–C130": 3.97, "Ru106–C131": 3.92}, "other_bonds_since_the_reactants": "Ga81–Ru106 formed, and O66–Ga81 parted"}, {"state": "saddle 3", "is": "a saddle", "energy_eV": -0.01, "lengths_Å": {"Ru106–O66": 2.01, "Ru106–C127": 3.1, "Ru106–C128": 2.89, "Ru106–C130": 4.27, "Ru106–C131": 4.34}, "angles_deg": {"C127–Ru106–O66": 80, "C128–Ru106–O66": 82, "C130–Ru106–O66": 47, "C131–Ru106–O66": 46}, "imaginary_wavenumber_per_cm": 44, "bonded_neighbours_Å": {"O66": "H102 0.96, Ru106 2.01", "Ru106": "O66 2.01, C110 2.10, C111 2.15, C113 2.18, C112 2.22, C109 2.27, C114 2.30, Ga81 2.53", "C127": "C128 1.35, C126 1.50, C132 1.50", "C128": "H138 1.09, C127 1.35, C129 1.50", "C130": "H141 1.09, C131 1.33, C129 1.49", "C131": "H142 1.09, C130 1.33, C132 1.49"}, "bader_charges_e": {"O66": -1.15, "Ru106": 0.69, "C127": -0.04, "C128": -0.08, "C130": -0.05, "C131": -0.03}, "gap_eV": {"r²SCAN+rVV10": 1.29, "HSE06-D3(BJ)": 2.02}, "dipole_e_Å": 0.34, "other_bonds_since_the_reactants": "Ga81–Ru106 formed, and O66–Ga81 parted"}, {"state": "the path's end", "is": "a minimum", "energy_eV": -0.34, "lengths_Å": {"Ru106–O66": 1.95, "Ru106–C127": 6.33, "Ru106–C128": 5.33, "Ru106–C130": 4.25, "Ru106–C131": 5.42}, "bonded_neighbours_Å": {"O66": "H102 0.97, Ru106 1.95", "Ru106": "O66 1.95, C110 2.12, C113 2.12, C111 2.18, C112 2.19, C109 2.28, C114 2.29, Ga81 2.48", "C127": "C128 1.33, C126 1.50, C132 1.50", "C128": "H138 1.09, C127 1.33, C129 1.50", "C130": "H141 1.09, C131 1.33, C129 1.49", "C131": "H142 1.09, C130 1.33, C132 1.50"}, "bader_charges_e": {"O66": -1.15, "Ru106": 0.67, "C127": -0.02, "C128": -0.05, "C130": -0.04, "C131": -0.07}, "gap_eV": {"r²SCAN+rVV10": 1.6, "HSE06-D3(BJ)": 2.36}, "dipole_e_Å": 0.22, "other_bonds_since_the_reactants": "Ga81–Ru106 formed, and O66–Ga81 parted"}, {"state": "the surface after the step", "is": "a minimum", "lengths_Å": {"Ru106–O66": 1.94}, "bonded_neighbours_Å": {"O66": "H102 0.97, Ru106 1.94", "Ru106": "O66 1.94, C110 2.12, C113 2.12, C112 2.19, C111 2.19, C114 2.29, C109 2.29, Ga81 2.48"}, "bader_charges_e": {"O66": -1.15, "Ru106": 0.67}, "gap_eV": {"r²SCAN+rVV10": 1.57, "HSE06-D3(BJ)": 2.34}, "band_edges_from_the_vacuum_eV": {"r²SCAN+rVV10": {"highest_filled": -4.66, "lowest_empty": -3.09}, "HSE06-D3(BJ)": {"highest_filled": -5.08, "lowest_empty": -2.73}}, "dipole_e_Å": 0.23, "other_bonds_since_the_reactants": "Ga81–Ru106 formed, and O66–Ga81 parted"}, {"state": "the leaving gas", "is": "a molecule of C₈H₁₂", "bonded_neighbours_Å": {"C127": "C128 1.33, C126 1.50, C132 1.50", "C128": "H138 1.09, C127 1.33, C129 1.50", "C130": "H141 1.09, C131 1.33, C129 1.49", "C131": "H142 1.09, C130 1.33, C132 1.49"}, "bader_charges_e": {"C127": -0.03, "C128": -0.04, "C130": -0.03, "C131": -0.03}, "homo_lumo_gap_eV": {"r²SCAN+rVV10": 5.22, "HSE06-D3(BJ)": 5.59}}, {"state": "the settled product", "bonded_neighbours_Å": {"O66": "H102 0.97, Ru106 1.98, Ga65 2.20", "Ru106": "O66 1.98, C110 2.10, C113 2.13, C111 2.17, C112 2.17, C109 2.30, C114 2.31, Ga81 2.47"}, "bader_charges_e": {"O66": -1.17, "Ru106": 0.65}, "gap_eV": {"r²SCAN+rVV10": 1.84, "HSE06-D3(BJ)": 2.63}, "dipole_e_Å": 0.25}], "vibrations_at_its_top": {"method": "r²SCAN+rVV10, harmonic, with imaginary wavenumbers written as negative", "moving_atoms": "C16H23ORu", "zero_point_energy_less_the_reactants_eV": -0.01, "wavenumbers_per_cm": [3817, 3203, 3179, 3170, 3166, 3143, 3132, 3130, 3106, 3098, 3085, 3084, 3039, 3036, 3027, 3025, 3010, 3009, 3006, 2990, 2981, 2905, 2883, 1698, 1527, 1524, 1503, 1500, 1490, 1489, 1474, 1471, 1464, 1463, 1448, 1421, 1418, 1407, 1400, 1394, 1385, 1355, 1339, 1330, 1314, 1304, 1292, 1285, 1248, 1207, 1202, 1178, 1171, 1152, 1147, 1144, 1093, 1087, 1084, 1065, 1050, 1032, 1023, 1009, 1000, 998, 982, 982, 959, 951, 939, 934, 921, 905, 900, 893, 851, 846, 813, 792, 780, 765, 725, 679, 633, 614, 595, 577, 575, 540, 482, 474, 467, 457, 424, 414, 396, 349, 316, 304, 289, 253, 247, 237, 233, 219, 199, 180, 166, 155, 141, 120, 110, 89, 73, 68, 58, 56, 45, 32, 23, 15, -49]}, "positions_Å": {"saddle 1": "O66 7.51 5.66 18.03; Ga81 8.57 6.33 16.73; H102 6.89 6.32 18.37; Ru106 9.02 4.51 20.19; C107 8.21 4.30 24.18; C108 8.22 5.61 23.41; C109 9.08 5.62 22.17; C110 8.85 6.57 21.15; C111 9.74 6.75 20.06; C112 10.83 5.89 19.87; C113 11.00 4.82 20.80; C114 10.15 4.71 21.95; H115 7.92 3.47 23.53; H116 9.19 4.07 24.60; H117 7.50 4.35 25.01; H118 8.56 6.41 24.07; H119 7.20 5.88 23.12; H120 7.97 7.20 21.22; H121 9.53 7.51 19.32; H122 11.49 6.04 19.03; H123 11.81 4.11 20.67; H124 10.34 3.91 22.66; C125 9.70 0.17 21.02; C126 9.64 1.66 21.37; C127 8.67 2.43 20.49; C128 9.06 2.69 19.13; C129 7.99 2.66 18.06; C130 6.62 2.95 18.56; C131 6.26 2.72 19.82; C132 7.21 2.14 20.82; H133 10.37 -0.37 21.70; H134 8.72 -0.31 21.09; H135 10.07 0.02 20.01; H136 10.64 2.07 21.26; H137 9.36 1.78 22.42; H138 10.02 2.28 18.81; H139 7.98 1.68 17.55; H140 8.24 3.39 17.28; H141 5.90 3.33 17.85; H142 5.24 2.92 20.14; H143 6.98 2.50 21.83; H144 7.05 1.05 20.86", "the surface after the step": "O66 5.85 4.22 17.50; H102 6.32 3.89 16.72; Ru106 6.64 5.75 18.41; C107 2.83 4.86 20.02; C108 3.39 6.16 19.47; C109 4.86 6.38 19.70; C110 5.51 7.44 18.99; C111 6.88 7.77 19.20; C112 7.69 6.89 19.94; C113 7.09 5.72 20.47; C114 5.67 5.53 20.46; H115 3.32 3.99 19.58; H116 2.94 4.80 21.11; H117 1.77 4.79 19.79; H118 2.86 7.01 19.90; H119 3.21 6.21 18.39; H120 4.96 8.06 18.30; H121 7.29 8.61 18.67; H122 8.76 7.03 19.99; H123 7.72 4.97 20.95; H124 5.25 4.64 20.91"}, "notes_on_the_results": {"doubts": ["At saddle 1 none of the step's own bonds is clearly forming or breaking: each is either well beyond a bond's length or little changed by the unstable mode, in which H102 moves most. So it's either a very loose saddle or that of another motion on the way, such as a group's turning. Values that rest on it are this path's, and a better path may lie lower."]}}, {"sort": "addition of the face's O–H to its Et-chd ligand and its Ru", "equation": "O–H* + Ru(PhEt)(Et-chd) → O–Ru(PhEt)(Et-chd·H)*", "reacting_bonds": {"where_the_path's_search_began": "at an OH bonded to one Ga and one In, with that group's own hydrogen", "bonds_to_form": ["H105–C130", "Ru106–O76"], "bonds_to_break": ["O76–H105"], "bonds_free_to_break_or_stay": ["Ru106–C130"]}, "outcome": "Two saddles were found on the path.", "doubts": ["Some of these results are doubtful; see the notes after them."], "values": [{"quantity": "barrier, from the bound molecule to the highest saddle", "eV": {"r²SCAN+rVV10": 1.11, "HSE06-D3(BJ)": 1.25, "optB88-vdW": 1.0, "rev-vdW-DF2": 1.11}, "agreement": "The slab's 4 methods with dispersion span 0.25 eV, or 23% of r²SCAN+rVV10's value."}, {"quantity": "energy of the highest saddle, from the reactants apart", "eV": {"r²SCAN+rVV10": -0.15, "HSE06-D3(BJ)": -0.09, "optB88-vdW": -0.39, "rev-vdW-DF2": 0.08}, "agreement": "The slab's 4 methods with dispersion disagree on the sign, and span 0.47 eV, or 313% of r²SCAN+rVV10's value."}, {"quantity": "reaction energy with all the products on the surface, from the reactants apart", "eV": {"r²SCAN+rVV10": -1.1, "HSE06-D3(BJ)": -0.91, "optB88-vdW": -1.24, "rev-vdW-DF2": -0.72}, "agreement": "The slab's 4 methods with dispersion agree on the sign, and span 0.52 eV, or 47% of r²SCAN+rVV10's value."}], "states": [{"state": "saddle 2", "is": "a saddle", "energy_eV": -0.15, "lengths_Å": {"H105–C130": 1.12, "Ru106–O76": 2.9, "O76–H105": 2.3, "Ru106–C130": 2.49}, "angles_deg": {"O76–H105–C130": 130, "Ru106–C130–H105": 66, "H105–O76–Ru106": 50, "C130–Ru106–O76": 71}, "imaginary_wavenumber_per_cm": 111, "bonded_neighbours_Å": {"O76": "Ga65 1.80, In63 2.03", "H105": "C130 1.12", "Ru106": "10 C at 2.09 to 2.49", "C130": "H141 1.10, H105 1.12, C131 1.50, C129 1.53, Ru106 2.49"}, "bader_charges_e": {"O76": -1.27, "H105": 0.03, "Ru106": 0.82, "C130": -0.02, "sum over the atoms from the gas": 0.84}, "gap_eV": {"r²SCAN+rVV10": 1.77, "HSE06-D3(BJ)": 2.67}, "dipole_e_Å": 0.58}, {"state": "the path's end", "is": "a minimum", "energy_eV": -1.1, "lengths_Å": {"H105–C130": 1.09, "Ru106–O76": 2.12, "O76–H105": 2.56, "Ru106–C130": 3.01}, "bonded_neighbours_Å": {"O76": "Ga65 1.83, In63 2.08, Ru106 2.12", "H105": "C130 1.09", "Ru106": "O76 2.12, 9 C at 2.13 to 2.34", "C130": "H105 1.09, H141 1.10, C131 1.51, C129 1.54"}, "bader_charges_e": {"O76": -1.23, "H105": -0.02, "Ru106": 0.89, "C130": 0.04, "sum over the atoms from the gas": 0.72}, "gap_eV": {"r²SCAN+rVV10": 1.39, "HSE06-D3(BJ)": 2.26}, "dipole_e_Å": 0.09}], "notes_on_the_results": {"doubts": ["In saddle 2 the molecule comes within 3.0 Å of its periodic image, so the values are those of a crowded layer."]}}, {"sort": "addition of the face's O–H to its PhEt ligand and its Ru", "equation": "O–H* + Ru(PhEt)(Et-chd) → O–Ru(Et-chd)(PhEt·H)*", "outcome": "The path that DFT followed, whose products are given, has its saddle 0.15 eV higher in r²SCAN+rVV10. Another proposed top converged to a lower conformer of that saddle, at the same site or an equivalent one. It wasn't followed down, and is given as an approximate top.", "doubts": ["Some of these results are doubtful; see the notes after them."], "values": [{"quantity": "barrier, from the bound molecule to the approximate top", "eV": {"r²SCAN+rVV10": 1.33, "HSE06-D3(BJ)": 1.62, "optB88-vdW": 1.25, "rev-vdW-DF2": 1.33}, "agreement": "The slab's 4 methods with dispersion span 0.37 eV, or 28% of r²SCAN+rVV10's value."}, {"quantity": "energy of the approximate top, from the reactants apart", "eV": {"r²SCAN+rVV10": 0.07, "HSE06-D3(BJ)": 0.28, "optB88-vdW": -0.15, "rev-vdW-DF2": 0.3}, "agreement": "The slab's 4 methods with dispersion disagree on the sign, and span 0.45 eV, about a value near zero."}, {"quantity": "reaction energy with all the products on the surface, from the reactants apart", "eV": {"r²SCAN+rVV10": -0.6, "HSE06-D3(BJ)": -0.47, "optB88-vdW": -0.77, "rev-vdW-DF2": -0.34}, "agreement": "The slab's 4 methods with dispersion agree on the sign, and span 0.43 eV, or 72% of r²SCAN+rVV10's value."}], "states": [{"state": "the approximate top", "lengths_Å": {"H96–C110": 1.38, "Ru106–O82": 2.22, "O82–H96": 1.27, "Ru106–C110": 3.19}, "bonded_neighbours_Å": {"O82": "Ga84 1.95, In63 2.12, Ru106 2.22", "H96": "C110 1.38", "Ru106": "C130 2.09, C113 2.09, C131 2.11, C128 2.12, C127 2.14, C114 2.32, O82 2.22", "C110": "H120 1.09, H96 1.38, C109 1.45, C111 1.45"}, "bader_charges_e": {"O82": -1.21, "H96": 0.39, "Ru106": 0.77, "C110": -0.18}, "gap_eV": {"r²SCAN+rVV10": 0.96, "HSE06-D3(BJ)": 1.85}, "dipole_e_Å": -0.13}, {"state": "the path's end", "is": "a minimum", "energy_eV": -0.6, "lengths_Å": {"H96–C111": 1.09, "Ru106–O82": 2.16, "O82–H96": 2.6, "Ru106–C111": 2.81}, "bonded_neighbours_Å": {"O82": "Ga84 1.88, In63 2.05, Ru106 2.16", "H96": "C111 1.09", "Ru106": "9 C at 2.15 to 2.46, O82 2.16", "C111": "H96 1.09, H121 1.10, C112 1.50, C110 1.50"}, "bader_charges_e": {"O82": -1.23, "H96": 0.03, "Ru106": 0.9, "C111": 0.08, "sum over the atoms from the gas": 0.68}, "gap_eV": {"r²SCAN+rVV10": 1.76, "HSE06-D3(BJ)": 2.71}, "dipole_e_Å": 0.4}], "notes_on_the_results": {"doubts": ["Its saddle is DFT's version of a proposed path's top, and wasn't joined to the reactants and the product, so a higher one may lie on the way.", "In the saddle the molecule comes within 2.5 Å of its periodic image, so the values are those of a crowded layer."]}}], "rates": {"about": "Rates are by transition-state theory, from each named method's energies on r²SCAN+rVV10's structures, with a value for each temperature. The spread is the range of the methods' logarithms. rev-vdW-DF2 and optB88-vdW are close kin, so their agreement shows little. Gases are ideal, with their translation, rigid rotation, symmetry number and spin. Calculated vibrations are r²SCAN+rVV10's harmonic ones, of the whole molecule and of the surface's light atoms that it engages. A small imaginary one counts as real, and any under 50 cm⁻¹ is raised to that. Estimated vibrations come from a rule of ours, which turns a gas's rigid motions into soft vibrations and is fitted to calculated ones, so their prefactors are only typical ones. On 919 calculated states, most of them outside that fit, it misses the free energy's thermal part by 12% on average (about 13-fold in a rate at 280 °C), and by far more with bulky ligands, so it's shifted to match a like calculated state where there is one. Every site is taken to cover 0.2 nm², to match the calculated one, to ignore its neighbours and to trap each molecule that strikes it while it's empty. Desorption follows from that by detailed balance. “At once” marks a constant over kT/h, about 10¹³ s⁻¹, where this theory fails and no spread is given. A reaction's rate is how fast an unreacted site is converted for good, if that were its only reaction. A product can fall back until its by-product leaves, or until a further step uses it up, which is assumed to take a second. Only the time that a site spends unreacted is counted, so a rate can exceed that step's. The rate includes the wait for a molecule, so it can't exceed the collisions, and methods that all reach that limit may still differ on the barrier. Tunnelling, other conformers and a weakly bound molecule's free gliding are left out, so the spread isn't the whole error. These are single steps on an ideal face, and not rates of growth.", "celsius": [150, 250, 350, 450], "gas_pressure_Pa": 10, "log10_collisions_with_a_site_per_second": [4.2, 4.1, 4.1, 4.0], "the_whole_molecule": {"vibrations": "calculated", "entropy_of_adsorption_J_per_mol_K_at_250_C_and_1_bar": -202, "desorption": {"log10_prefactor_per_second_at_250_C": 18.5, "log10_rate_constant_per_second": {"r²SCAN+rVV10": [4.9, 7.5, 9.2, 10.5], "rev-vdW-DF2": [7.6, 9.7, 11.1, 12.1], "optB88-vdW": [3.3, 6.2, 8.2, 9.5], "HSE06-D3(BJ)": [3.8, 6.6, 8.5, 9.9], "spread": [4.3, 3.5, 2.9, 2.6]}}, "log10_share_of_sites_taken_if_it_did_not_react": {"r²SCAN+rVV10": [-0.8, -3.4, -5.2, -6.4], "rev-vdW-DF2": [-3.4, -5.6, -7.0, -8.0], "optB88-vdW": [-0.1, -2.1, -4.1, -5.5], "HSE06-D3(BJ)": [-0.2, -2.5, -4.5, -5.8], "spread": [3.3, 3.5, 2.9, 2.5]}}, "reactions": [{"equation": "Ru(PhEt)(Et-chd) → Ru(PhEt)* + Et-chd", "vibrations": "calculated and estimated", "over_its_transition_state_from_the_bound_molecule": {"log10_prefactor_per_second_at_250_C": 13.4, "log10_rate_constant_per_second": {"r²SCAN+rVV10": [-5.7, -2.1, 0.4, 2.2], "rev-vdW-DF2": [-5.2, -1.6, 0.8, 2.5], "optB88-vdW": [-4.8, -1.3, 1.1, 2.8], "HSE06-D3(BJ)": [-6.4, -2.6, -0.1, 1.8], "spread": [1.6, 1.3, 1.2, 1.0]}}, "log10_reverse_rate_constant_per_second": {"r²SCAN+rVV10": [4.2, 5.9, 7.1, 7.9], "rev-vdW-DF2": [2.8, 4.8, 6.1, 7.1], "optB88-vdW": [0.8, 3.1, 4.7, 5.9], "HSE06-D3(BJ)": [3.5, 5.3, 6.6, 7.5], "spread": [3.4, 2.8, 2.4, 2.0]}, "desorption_of_its_by_product": {"log10_rate_constant_per_second": {"rev-vdW-DF2": [6.4, 8.0, 9.7], "optB88-vdW": [3.2, 5.3, 6.8, 7.8], "HSE06-D3(BJ)": [4.4, 6.3, 7.6, 8.5]}}, "log10_chance_that_a_colliding_molecule_reacts_before_it_leaves": {"r²SCAN+rVV10": [-10.7, -9.6, -8.9, -8.3], "rev-vdW-DF2": [-12.8, -11.3, -10.3, -9.5], "optB88-vdW": [-8.0, -7.5, -7.1, -6.8], "HSE06-D3(BJ)": [-10.3, -9.3, -8.6, -8.1], "spread": [4.8, 3.8, 3.2, 2.7]}, "log10_rate_per_site_per_second_if_it_were_the_only_reaction": {"r²SCAN+rVV10": [-6.6, -5.5, -4.8, -4.3], "rev-vdW-DF2": [-8.6, -7.2, -6.2, -5.5], "optB88-vdW": [-4.8, -3.4, -3.0, -2.7], "HSE06-D3(BJ)": [-6.6, -5.2, -4.6, -4.1], "spread": [3.8, 3.8, 3.2, 2.8]}}, {"equation": "O–H* + Ru(PhEt)(Et-chd) → O–Ru(PhEt)(Et-chd·H)*", "note": "By r²SCAN+rVV10 at 150 °C its product mostly falls back, so its rate rests on the assumed further step, and would be higher if that is quicker.", "vibrations": "calculated", "over_its_transition_state_from_the_bound_molecule": {"log10_prefactor_per_second_at_250_C": 11.9, "log10_rate_constant_per_second": {"r²SCAN+rVV10": [-1.3, 1.3, 3.0, 4.2], "rev-vdW-DF2": [-1.3, 1.3, 3.0, 4.2], "optB88-vdW": [0.0, 2.3, 3.8, 4.9], "HSE06-D3(BJ)": [-3.0, -0.2, 1.8, 3.2], "spread": [3.0, 2.5, 2.0, 1.7]}}, "log10_reverse_rate_constant_per_second": {"r²SCAN+rVV10": [2.8, 4.9, 6.3, 7.3], "rev-vdW-DF2": [4.7, 6.4, 7.6, 8.5], "optB88-vdW": [4.1, 5.9, 7.2, 8.1], "HSE06-D3(BJ)": [4.4, 6.2, 7.4, 8.3], "spread": [1.9, 1.5, 1.3, 1.2]}, "log10_rate_of_first_reaching_its_product_per_site_per_second": {"r²SCAN+rVV10": [-2.1, -2.1, -2.2, -2.2], "rev-vdW-DF2": [-4.7, -4.3, -4.0, -3.8], "optB88-vdW": [-0.1, 0.2, -0.3, -0.6], "HSE06-D3(BJ)": [-3.2, -2.7, -2.7, -2.6], "spread": [4.6, 4.5, 3.7, 3.2]}, "log10_rate_per_site_per_second_if_it_were_the_only_reaction": {"r²SCAN+rVV10": [-4.9, -7.0, -8.5, -9.6], "rev-vdW-DF2": [-9.4, -10.7, -11.6, -12.3], "optB88-vdW": [-4.1, -5.7, -7.4, -8.7], "HSE06-D3(BJ)": [-7.6, -8.9, -10.1, -10.9], "spread": [5.3, 5.0, 4.2, 3.6]}}, {"equation": "O–H* + Ru(PhEt)(Et-chd) → O–Ru(Et-chd)(PhEt·H)*", "note": "An approximate top stands in for its transition state, so its rate is rough. By r²SCAN+rVV10 at 150 °C its product mostly falls back, so its rate rests on the assumed further step, and would be higher if that is quicker.", "vibrations": "calculated and estimated", "over_its_transition_state_from_the_bound_molecule": {"log10_prefactor_per_second_at_250_C": 12.0, "log10_rate_constant_per_second": {"r²SCAN+rVV10": [-2.3, 0.4, 2.3, 3.6], "rev-vdW-DF2": [-2.3, 0.4, 2.3, 3.6], "optB88-vdW": [-1.3, 1.2, 3.0, 4.2], "HSE06-D3(BJ)": [-5.8, -2.4, -0.1, 1.6], "spread": [4.5, 3.6, 3.1, 2.6]}}, "log10_rate_per_site_per_second_if_it_were_the_only_reaction": {"r²SCAN+rVV10": [-10.9, -11.9, -12.6, -13.1], "rev-vdW-DF2": [-13.9, -14.4, -14.7, -14.9], "optB88-vdW": [-9.8, -10.3, -11.2, -11.9], "HSE06-D3(BJ)": [-12.8, -13.1, -13.6, -14.0], "spread": [4.1, 4.1, 3.5, 3.0]}}]}, "notes_on_the_results": {"doubts": ["The bound molecule comes within 2.5 Å of its periodic image, so its energy includes that contact."]}, "run_times": ["placing of the adsorbate's starts, by geometry alone: 7 s on 4 vCPUs (Intel Xeon).", "relaxations with a learned potential, and not DFT, 2 runs (144 atoms): 2 to 55 s each on one shared H100.", "anneals by molecular dynamics, and relaxations with a learned potential, and not DFT, 5 runs (124 to 144 atoms): 46 to 75 s each on one shared H100.", "search for poses with the learned potential PET-MAD-S 1.6.0 and D3 (144 atoms): 2,138 s on 16 vCPUs (AMD EPYC).", "r²SCAN+rVV10 relaxation, with the learned potential PET-MAD choosing the steps, 18 runs (105 to 144 atoms): 39 to 251 s each on 16 vCPUs (AMD EPYC, Intel Xeon).", "r²SCAN+rVV10 single point, with a search for lower electronic states, 36 runs (105 to 144 atoms): 61 to 701 s each on 16 vCPUs (AMD EPYC, Intel Xeon).", "r²SCAN+rVV10 relaxation of a molecule in the DFT code, with the learned potential PET-MAD choosing the steps (39 atoms): 83 s on 16 vCPUs (AMD EPYC).", "r²SCAN+rVV10 single point of a molecule in the DFT code, with a search for lower electronic states (39 atoms): 59 s on 16 vCPUs (AMD EPYC).", "search for the step's paths with the learned potential PET-MAD and D3(BJ), 3 runs (144 atoms): 6,886 to 14,662 s each on 16 vCPUs (AMD EPYC, Intel Xeon).", "first guesses at the step's saddles with the learned potential PET-MAD and D3(BJ), 3 runs (144 atoms): 399 to 763 s each on 16 vCPUs (AMD EPYC, Intel Xeon).", "searches for saddles and their ends with a learned potential, and not DFT, 9 runs (144 atoms): 27 to 524 s each on one shared H100.", "turning groups about their bonds, with no energies, 3 runs: 4 to 5 s each on 4 vCPUs (AMD EPYC, Intel Xeon).", "checks of the proposed structures with the learned potential PET-MAD and D3(BJ), 3 runs (144 atoms): 508 to 948 s each on 8 vCPUs (AMD EPYC).", "r²SCAN+rVV10 search for saddles and their ends in the DFT code, with the learned potential PET-MAD choosing the steps, 4 runs (144 atoms): 2,451 to 4,762 s each on 32 vCPUs (AMD EPYC).", "r²SCAN+rVV10 relaxation of a molecule in the DFT code, with the learned potential PET-MAD choosing the steps (20 atoms): 38 s on 8 vCPUs (AMD EPYC).", "r²SCAN+rVV10 single point of a molecule in the DFT code, with a search for lower electronic states (20 atoms): 71 s on 8 vCPUs (AMD EPYC).", "rev-vdW-DF2 single point, with a search for lower electronic states, 4 runs (105 to 144 atoms): 83 to 296 s each on 16 vCPUs (AMD EPYC, Intel Xeon).", "optB88-vdW single point, with a search for lower electronic states, 4 runs (105 to 144 atoms): 41 to 111 s each on 16 vCPUs (AMD EPYC, Intel Xeon).", "HSE06-D3(BJ) single point, with a search for lower electronic states, 4 runs (105 to 144 atoms): 192 to 583 s each on 16 vCPUs (AMD EPYC, Intel Xeon).", "a run of the DFT code that needed more memory (124 atoms): 509 s on 16 vCPUs (AMD EPYC).", "ωB97M-V single point, with a search for lower electronic states (124 atoms): 670 s on 32 vCPUs (AMD EPYC).", "rev-vdW-DF2 single point of a molecule in the DFT code, with a search for lower electronic states (39 atoms): 35 s on 16 vCPUs (AMD EPYC).", "optB88-vdW single point of a molecule in the DFT code, with a search for lower electronic states (39 atoms): 29 s on 16 vCPUs (AMD EPYC).", "HSE06-D3(BJ) single point of a molecule in the DFT code, with a search for lower electronic states (39 atoms): 11 s on one H200.", "rev-vdW-DF2 single point of a molecule in the DFT code, with a search for lower electronic states (20 atoms): 35 s on 8 vCPUs (AMD EPYC).", "optB88-vdW single point of a molecule in the DFT code, with a search for lower electronic states (20 atoms): 34 s on 8 vCPUs (AMD EPYC).", "HSE06-D3(BJ) single point of a molecule in the DFT code, with a search for lower electronic states (20 atoms): 52 s on 16 vCPUs (Intel Xeon).", "rev-vdW-DF2 single points on 6 structures in the DFT code, with a search for lower electronic states (144 atoms): 419 s on 16 vCPUs (AMD EPYC).", "optB88-vdW single points on 6 structures in the DFT code, with a search for lower electronic states (144 atoms): 908 s on 16 vCPUs (Intel Xeon).", "HSE06-D3(BJ) single points on 6 structures in the DFT code, with a search for lower electronic states (144 atoms): 2,132 s on 16 vCPUs (AMD EPYC).", "rev-vdW-DF2 single points on 4 structures in the DFT code, with a search for lower electronic states, 2 runs (144 atoms): 574 to 590 s each on 16 vCPUs (Intel Xeon).", "optB88-vdW single points on 4 structures in the DFT code, with a search for lower electronic states, 2 runs (144 atoms): 555 to 559 s each on 16 vCPUs (Intel Xeon).", "HSE06-D3(BJ) single points on 4 structures in the DFT code, with a search for lower electronic states, 2 runs (144 atoms): 2,346 to 3,377 s each on 16 vCPUs (Intel Xeon).", "rev-vdW-DF2 single points on 3 structures in the DFT code, with a search for lower electronic states (144 atoms): 403 s on 16 vCPUs (Intel Xeon).", "optB88-vdW single points on 3 structures in the DFT code, with a search for lower electronic states (144 atoms): 172 s on 16 vCPUs (AMD EPYC).", "HSE06-D3(BJ) single points on 3 structures in the DFT code, with a search for lower electronic states (144 atoms): 2,945 s on 16 vCPUs (Intel Xeon).", "r²SCAN+rVV10 force constants by finite differences in the DFT code, 19 runs (39 to 144 atoms): 131 to 4,269 s each on 16 vCPUs (AMD EPYC, Intel Xeon)."]}